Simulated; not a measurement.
{"reaction": "Sr(NEtMe)2 → SrH(NEtMe) + MeN=CHMe", "what": "β-Hydride elimination from NEtMe in bis(ethylmethylamido)strontium, in the gas", "ligands": {"NEtMe": "ethylmethylamido"}, "about": "Each species is calculated as one uncharged molecule in vacuum, in its lowest form found, whatever its form in a real solid, liquid or vapour. Molecules are chosen to fill series, and some have never been made.", "series": ["β-Hydride elimination from NEtMe in M(NEtMe)2, in the gas", "β-Hydride elimination from X in SrX2, in the gas"], "method": {"program": "The DFT code, in Gaussian basis sets, with all electrons and scalar relativity (X2C).", "structures": "Shapes, conformers and spins were searched with the learned potential OrbMol-v2. The lowest few of each spin were then relaxed in PBE0-D3(BJ), which also gave the harmonic vibrations. That used x2c-TZVPPall on C and H, and the energies' basis on other atoms.", "energies": "Single points on those structures, each with a search for lower electronic states, in x2c-TZVPPall (quadruple zeta from K on) with added diffuse functions, and with no counterpoise correction. Open shells are unrestricted, and so is a singlet where that lowers it. Each species has the spin that is lowest in ωB97M-V, which is the main method. ωB97M(2) is a double hybrid.", "CCSD(T)": "On restricted Hartree–Fock orbitals, in x2c-TZVPPall, plus MP2's change on going to x2c-QZVPPall with added diffuse functions. Hf to Hg instead have cc-pwCVTZ-PP and cc-pwCVQZ-PP, with core potentials. The valence is correlated, with any shells just under it, and the rest is frozen. It isn't extrapolated to a complete basis.", "thermal_terms": "An ideal gas at 1 bar, of rigid rotors with PBE0-D3(BJ)'s unscaled harmonic vibrations. The entropy of modes under about 100 cm⁻¹ is damped by Grimme's formula. Only one conformer counts, so entropies and free energies of floppy molecules are rough. All the methods share these terms, and the spin–orbit shift.", "charges_and_bond_orders": "Intrinsic charges and spin populations come from the DFT code's own form of intrinsic atomic orbitals, and bond orders are Wiberg–Mayer indices in similar orbitals.", "spin_orbit_coupling": "Its shift is that of self-consistent two-component PBE0, in a triple-zeta basis with spin–orbit core potentials on heavy atoms. A light degenerate radical has its first-order lowering instead, and a free F, Cl or Br atom has its hydride's shift plus that lowering (an atom's from the DFT code's built-in PBE atom)."}, "check_against_measurements": "This kind of step is unchecked, as the check had no such case. On 16 measured enthalpies of reductive elimination (of H2, CH4, SiH4 or a halogen, mostly from groups 13 and 14), ωB97M-V is off by a mean of 11 kJ/mol (3.7%), and passes the marks that were set beforehand.", "check_of_the_search": "Of 139 random reactions that were searched again, with 2.5 times the effort and other random starts, 0 of 263 species and 2 of 32 saddles came out over 4 kJ/mol lower. The largest fall in a barrier was 41 kJ/mol (13%). The reaction enthalpies moved by a mean of 0.1 kJ/mol (0.04%). That leaves out 1 whose repeat hadn't ended.", "products_less_reactants": {"enthalpy_at_298_K_kJ_per_mol": {"ωB97M-V": 145.2, "PBE0-D3(BJ)": 158.5, "r²SCAN-D4": 154.3, "ωB97M(2)": 152.2, "CCSD(T)": 156.3}, "agreement": "The 5 values agree on its sign. They span 13 kJ/mol, or 9% of ωB97M-V's.", "its_parts_kJ_per_mol": {"ωB97M-V electronic energy": 164.5, "spin–orbit shift": 0.0, "PBE0-D3(BJ) zero-point energy": -20.8, "heating to 298 K": 1.4}, "PBE0-D3(BJ)_entropy_at_298_K_J_per_mol_K": 186, "ωB97M-V_Gibbs_energy_at_1_bar_kJ_per_mol": {"298 K": 90, "500 K": 49, "700 K": 8}, "D3(BJ)_dispersion's_part_of_PBE0's_value_kJ_per_mol": 11.6}, "barrier": {"path": "One step, in the reactant's spin, in which a hydrogen moves from the ligand's β carbon to the centre, through a four-membered ring. No other mechanism was searched, and one may be faster.", "search": "It's the lowest found in 32 tries with the learned potential OrbMol-v2, refined in PBE0-D3(BJ). It was followed downhill to both sides in PBE0-D3(BJ) too.", "check_against_measurements": "This reaction counts as unchecked, as the check had too few cases like it. A check on 9 measured activation energies (of β-hydride elimination from alkyls of B, Al and Ga, and of the decay of SiH4, Si2H6 and GeH4) missed its marks, as only 5 gave a saddle in PBE0. With ωB97M-V added for such saddles, 9 of the same cases give one, and ωB97M-V is off by a mean of 10 kJ/mol (6.3%), and most on Si2H6, whose saddle lies under its products. Its changes between like molecules are 83% off, and too few are clear for a verdict.", "notes": ["In enthalpy the saddle lies below the separate products, so parting those takes more than this barrier."], "from_the_separate_reactants_to_the_saddle_without_tunnelling": {"enthalpy_at_298_K_kJ_per_mol": {"ωB97M-V": 82.3, "PBE0-D3(BJ)": 91.2, "r²SCAN-D4": 81.1, "ωB97M(2)": 87.7, "CCSD(T)": 85.4}, "agreement": "The 5 values agree on its sign. They span 10 kJ/mol, or 12% of ωB97M-V's.", "its_parts_kJ_per_mol": {"ωB97M-V electronic energy": 98.7, "spin–orbit shift": 0.0, "PBE0-D3(BJ) zero-point energy": -16.6, "heating to 298 K": 0.2}, "PBE0-D3(BJ)_entropy_at_298_K_J_per_mol_K": 11, "ωB97M-V_Gibbs_energy_at_1_bar_kJ_per_mol": {"298 K": 79, "500 K": 77, "700 K": 75}, "D3(BJ)_dispersion's_part_of_PBE0's_value_kJ_per_mol": -2.6}, "saddle_in_PBE0-D3(BJ)": {"imaginary_wavenumber_cm⁻¹": 212, "breaking": [{"bond": "C–H", "length_Å": 2.299, "order": 0.15}, {"bond": "Sr–N", "length_Å": 2.552, "order": 0.13}], "forming": [{"bond": "Sr–H", "length_Å": 2.231, "order": 0.35}], "moving_hydrogen's_intrinsic_charge_e": -0.67, "centre's_intrinsic_charge_e": 1.73, "atoms_Å": "Sr 0.000 0.000 0.000; C 1.353 -2.418 -1.679; C 0.809 -1.280 -2.474; N -0.410 -0.897 -2.353; C -0.845 0.153 -3.240; H 2.411 -2.273 -1.473; H 0.815 -2.572 -0.739; H 1.237 -3.335 -2.267; H 1.432 -0.914 -3.292; H 1.855 0.319 -1.197; H -1.884 -0.008 -3.533; H -0.228 0.238 -4.142; H -0.797 1.132 -2.735; C -2.453 -1.445 1.587; C -1.233 -2.027 2.282; N -0.020 -1.475 1.765; C 1.124 -2.053 2.404; H -2.505 -0.357 1.732; H -3.384 -1.858 1.978; H -2.437 -1.661 0.511; H -1.339 -1.854 3.371; H -1.267 -3.130 2.167; H 1.182 -3.151 2.280; H 2.055 -1.642 1.994; H 1.154 -1.871 3.495"}}, "rates": {"method": "Transition-state theory for this one path, with no tunnelling or recrossing. It's capped where the step or its reverse would outrun the collisions of hard spheres 5 Å across. It's the forward rate alone, in the high-pressure limit, so a small molecule at a reactor's pressure can be far slower, and a surface far faster. The rates aren't checked against measurements, and an error of 10 kJ/mol changes one 8-fold at 300 °C. The methods share their entropies, whose error can be tenfold too, and isn't in the spread.", "200 °C": {"log10_of_the_rate_per_s": {"ωB97M-V": 3.7, "PBE0-D3(BJ)": 2.3, "r²SCAN-D4": 2.7, "ωB97M(2)": 3.0, "CCSD(T)": 2.5}, "spread_across_methods_in_powers_of_ten": 1.5, "in_ωB97M-V": {"set_by": "the products' parting", "ΔH_kJ_per_mol": 145, "log10_of_the_prefactor_of_exp(−ΔH/RT)_per_s": 19.7}}, "300 °C": {"log10_of_the_rate_per_s": {"ωB97M-V": 6.1, "PBE0-D3(BJ)": 5.3, "r²SCAN-D4": 5.8, "ωB97M(2)": 5.6, "CCSD(T)": 5.6}, "spread_across_methods_in_powers_of_ten": 0.8, "in_ωB97M-V": {"set_by": "the saddle", "ΔH_kJ_per_mol": 83, "log10_of_the_prefactor_of_exp(−ΔH/RT)_per_s": 13.7}}, "400 °C": {"log10_of_the_rate_per_s": {"ωB97M-V": 7.3, "PBE0-D3(BJ)": 6.6, "r²SCAN-D4": 7.4, "ωB97M(2)": 6.9, "CCSD(T)": 7.1}, "spread_across_methods_in_powers_of_ten": 0.8, "in_ωB97M-V": {"set_by": "the saddle", "ΔH_kJ_per_mol": 83, "log10_of_the_prefactor_of_exp(−ΔH/RT)_per_s": 13.8}}}, "species": [{"species": "Sr(NEtMe)2", "name": "bis(ethylmethylamido)strontium", "formula": "C6H16N2Sr", "spin": "singlet", "starts_relaxed": {"by the learned potential": 44, "by DFT, until clearly higher": 3}, "in_PBE0-D3(BJ)": {"bonds_to_the_centre": [{"ligand": "NEtMe", "count": 2, "distances_Å": {"Sr–N": 2.303}, "bond_order": 0.35, "relaxed_force_constant_N_per_m": 149, "ligand's_intrinsic_charge_e": -0.92}], "angles_degrees": {"N–Sr–N": [123]}, "centre's_charge_e": {"intrinsic": 1.84, "Bader": 1.56}, "dipole_moment_D": 5.26, "highest_filled_level_eV": -4.59, "orbital_gap_eV": 3.3, "zero_point_energy_kJ_per_mol": 565.5, "entropy_at_298_K_J_per_mol_K": 486, "strongest_harmonic_infrared_bands_[cm⁻¹,km/mol]": [[1237, 195], [2878, 542], [2905, 516], [2921, 145], [3042, 235]], "atoms_Å": "Sr 0.000 0.000 0.000; C 0.902 0.820 -2.981; C -0.573 1.191 -2.992; N -1.204 0.908 -1.740; C -2.592 1.268 -1.782; H 1.450 1.391 -2.219; H 1.040 -0.254 -2.794; H 1.385 1.033 -3.936; H -1.053 0.651 -3.832; H -0.652 2.263 -3.264; H -3.083 1.053 -0.826; H -3.158 0.721 -2.559; H -2.755 2.342 -1.988; C 1.304 -1.271 2.654; C -0.134 -1.050 3.093; N -0.930 -0.476 2.052; C -2.279 -0.280 2.498; H 1.358 -1.962 1.801; H 1.913 -1.708 3.446; H 1.786 -0.323 2.377; H -0.538 -2.023 3.437; H -0.118 -0.415 4.002; H -2.353 0.398 3.369; H -2.895 0.159 1.705; H -2.776 -1.220 2.802"}}, {"species": "SrH(NEtMe)", "name": "(ethylmethylamido)hydridostrontium", "formula": "C3H9NSr", "spin": "singlet", "starts_relaxed": {"by the learned potential": 32, "by DFT, until clearly higher": 3}, "in_PBE0-D3(BJ)": {"bonds_to_the_centre": [{"ligand": "H", "count": 1, "distances_Å": {"Sr–H": 2.176}, "bond_order": 0.56, "relaxed_force_constant_N_per_m": 78, "ligand's_intrinsic_charge_e": -0.71}, {"ligand": "NEtMe", "count": 1, "distances_Å": {"Sr–N": 2.278}, "bond_order": 0.35, "relaxed_force_constant_N_per_m": 152, "ligand's_intrinsic_charge_e": -0.93}], "angles_degrees": {"H–Sr–N": [124]}, "centre's_charge_e": {"intrinsic": 1.65, "Bader": 1.53}, "dipole_moment_D": 5.77, "highest_filled_level_eV": -4.93, "orbital_gap_eV": 3.49, "zero_point_energy_kJ_per_mol": 291.9, "entropy_at_298_K_J_per_mol_K": 377, "strongest_harmonic_infrared_bands_[cm⁻¹,km/mol]": [[264, 311], [1176, 439], [1193, 189], [2892, 224], [2916, 227]], "atoms_Å": "Sr 0.000 0.000 0.000; H 1.378 -0.025 -1.684; C -1.966 -0.400 2.598; C -1.248 -1.736 2.499; N -0.326 -1.763 1.405; C 0.342 -3.032 1.325; H -2.547 -0.193 1.689; H -2.671 -0.374 3.430; H -1.256 0.421 2.761; H -0.746 -1.928 3.467; H -2.014 -2.531 2.414; H 1.051 -3.049 0.489; H 0.919 -3.274 2.235; H -0.354 -3.875 1.169"}}, {"species": "MeN=CHMe", "name": "N-methylethanimine", "formula": "C3H7N", "smiles": "CC=NC", "spin": "singlet"}], "run_times": ["search over shapes, conformers and spins, with the learned potential OrbMol-v2, 3 runs (11 to 25 atoms): 27 to 199 s each on 4 vCPUs (AMD EPYC).", "PBE0-D3(BJ) relaxations and vibrations, in the DFT code (25 atoms): 250 s on 8 vCPUs (AMD EPYC).", "single points in four functionals, with PBE0's charges and bond orders, in the DFT code, 2 runs (25 atoms): 135 to 272 s each on 8 vCPUs (AMD EPYC).", "PBE0-D3(BJ) relaxations and vibrations, in the DFT code, 2 runs (11 to 14 atoms): 15 to 222 s each on 4 vCPUs (AMD EPYC).", "single points in four functionals, with PBE0's charges and bond orders, in the DFT code, 2 runs (11 to 14 atoms): 34 to 164 s each on 4 vCPUs (AMD EPYC).", "PBE0 single points without and with spin–orbit coupling, in the DFT code, 2 runs (25 atoms): 9 to 22 s each on 8 vCPUs (AMD EPYC).", "CCSD(T) in a triple-zeta basis, and MP2 in a quadruple-zeta one, in the DFT code, 2 runs (25 atoms): 33 to 35 s each on one H200.", "PBE0 single points without and with spin–orbit coupling, in the DFT code, 2 runs (11 to 14 atoms): 4 to 10 s each on 4 vCPUs (AMD EPYC).", "CCSD(T) in a triple-zeta basis, and MP2 in a quadruple-zeta one, in the DFT code (14 atoms): 119 s on 16 vCPUs (AMD EPYC).", "CCSD(T) in a triple-zeta basis, and MP2 in a quadruple-zeta one, in the DFT code (11 atoms): 12 s on 8 vCPUs (AMD EPYC).", "search for the saddle point, with the learned potential OrbMol-v2 (25 atoms): 444 s on 4 vCPUs (AMD EPYC).", "PBE0-D3(BJ) saddle search and vibrations, in the DFT code (25 atoms): 950 s on 8 vCPUs (AMD EPYC)."]}